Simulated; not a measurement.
{"material": "amorphous SiO₂/largely crystalline HfO₂ with an oxide layer of Ba", "family": "dipole layers between amorphous silica and largely crystalline hafnia", "design": {"dopant": "Ba", "codopant": null, "share": 50}, "added_cations_1e14_per_cm2": {"Ba": 7.26}, "method": "Learned potentials made this structure. NEP89 quenched the two films, and PET-MAD relaxed them, and then, with every mass set to 25 u, melted the middle of the stack at 5000 K, held it at 3200 K for 4.5 ps, cooled it to 1400 K in 9 ps and then to 100 K, and relaxed it. r²SCAN at 500 eV (PAW, Γ point, dipole correction) then relaxed it for up to 12 steps, towards 0.12 eV/Å. Atoms tagged 0 stayed where the potentials put them, and those tagged 2 moved as one body. The undoped stacks' and crystalline oxides' values were calculated beforehand in the DFT code, with the same PAW files. A threshold shift is the vacuum step of a blank, which is the same stack with a layer of HfO₂, less this stack's.", "check_against_measurements": "This method missed its check: for six elements, differences between mean shifts were 0.32 V off, where 0.25 was allowed and predicting no change gives 0.44. That supports a large change's direction, and not its size. The other quantities are unchecked. No measured shift was compared for Ba.", "limits": "There is no silicon channel, gate metal or fixed charge, and the layer was put at the interface by hand. The potentials have no explicit long-range electrostatics. PET-MAD's energies favour large dipoles more than r²SCAN's do, so it probably exaggerates differences between layers. The slab's free faces can set its gap. The melt's height is fixed by an assumed volume for each oxide, which the added thickness mostly repeats.", "note": "This is one small glass. Its step scatters from glass to glass by 0.6 to 1.2 V, depending on the layer, so only the mean of many is a prediction. A state's shares are as the DFT code divides it among the atoms, and another division would give other shares.", "zero_of_the_shifts": "The blank only adds HfO₂ to HfO₂, which should shift nothing, yet its vacuum step lies 0.26 ± 0.05 V from that of the stack with no layer, for an unknown cause. So the zero of these shifts is unsure by about that much, and those from the blank were mostly more negative than the measured ones.", "threshold_shift_of_all_cells_V": {"mean": -1.329, "standard_error": 0.079, "cells": 126, "mean_from_the_stack_with_no_layer": -1.066}, "r2SCAN": {"vacuum_step_hafnia_less_silica_eV": -0.916, "slab_gap_eV": 3.298, "highest_filled_state_shares": {"Si": 0.0, "O": 0.9, "Hf": 0.01, "Ba": 0.1}, "lowest_empty_state_shares": {"Si": 0.0, "O": 0.39, "Hf": 0.6, "Ba": 0.0}, "threshold_shift_V": -0.685, "largest_force_left_eV_per_angstrom": 0.601, "dopants": {"Ba": {"effective_coordination_number": 4.55, "oxygen_bond_angstrom": 2.652, "share_of_its_oxygens_on_Si": 0.44, "share_of_its_oxygens_on_Hf": 0.6}}, "Si_O_Si_bridges": 43, "oxygens_on_one_Si": 10, "O_O_bonds": 0}, "structure_from_the_learned_potentials": {"cell_angstrom": [10.5, 10.5, 30.0], "elements": "Si Si Si Si O Si O O O O O O O O Si O Si O O O O Si Si O Si O Si Si O Si O Si O O Si O O Si Si O Si O O O Si O Si O O O O O O O O Si O O O Si O O O O O O Si O O O Si O O O O Hf Hf Hf O O Hf O Hf O Hf O O Hf O O Hf Hf O O Hf Hf O O Hf Hf O O O O Hf O O Hf O Hf O O Hf O O O O O O O Hf O O O O Hf Hf O O O O O Hf Hf O O O O O O O O Hf Hf O O Ba Ba O Ba O Ba O O Ba Ba O Ba O Ba", "tags": "1011010101001010100110011001000000101001000111001101111100101101010111101222222221111221111221211111112211122121212122121112112122111222121222221111111111111111", "positions_angstrom": [[5.896, 0.181, 17.211], [0.029, 0.477, 6.384], [4.131, 1.383, 11.195], [1.384, 0.946, 10.001], [0.359, 4.674, 5.744], [9.053, 1.661, 10.552], [9.82, 3.483, 7.766], [7.757, 5.482, 14.339], [0.684, 6.24, 7.954], [8.214, 0.219, 14.259], [0.181, 1.954, 5.732], [3.672, 9.9, 8.036], [9.476, 7.721, 10.708], [10.15, 7.222, 5.755], [4.012, 4.068, 9.522], [7.643, 7.976, 5.833], [9.312, 6.09, 10.461], [6.54, 6.491, 7.631], [8.519, 3.264, 5.464], [4.938, 0.326, 10.114], [1.205, 8.128, 12.127], [5.299, 6.483, 8.643], [2.772, 0.63, 7.434], [7.212, 9.722, 17.344], [9.422, 0.661, 13.311], [7.267, 3.893, 7.686], [9.726, 9.904, 8.904], [1.428, 5.791, 9.362], [4.418, 3.445, 8.135], [9.18, 8.419, 6.26], [9.658, 9.838, 5.584], [4.358, 3.107, 6.564], [4.987, 6.878, 5.552], [2.139, 1.494, 8.662], [8.005, 6.431, 13.073], [1.559, 10.446, 6.592], [3.439, 6.877, 12.306], [0.732, 6.16, 6.324], [6.57, 6.749, 6.043], [5.214, 8.053, 9.241], [3.713, 6.039, 6.215], [9.44, 8.628, 7.879], [3.912, 6.239, 7.819], [4.278, 2.992, 10.698], [4.296, 9.419, 9.486], [2.19, 7.083, 9.89], [8.556, 4.02, 8.641], [9.779, 0.637, 7.828], [1.054, 9.238, 17.143], [6.743, 7.339, 12.73], [2.232, 6.563, 5.822], [0.153, 1.899, 10.417], [5.116, 5.319, 9.792], [0.111, 1.381, 14.102], [8.348, 2.972, 9.874], [10.12, 8.285, 12.154], [7.074, 5.351, 5.393], [8.817, 5.601, 8.964], [5.828, 0.709, 18.837], [9.993, 3.36, 6.155], [0.3, 5.42, 10.494], [2.511, 1.072, 11.144], [3.708, 4.437, 5.867], [0.697, 9.963, 9.655], [3.584, 1.677, 6.476], [8.411, 5.543, 11.688], [7.146, 3.866, 6.061], [2.467, 4.537, 9.44], [3.339, 9.066, 10.745], [8.655, 0.142, 9.945], [2.573, 7.744, 11.33], [5.812, 2.971, 5.831], [2.351, 0.408, 18.932], [0.725, 6.693, 24.554], [7.728, 6.692, 24.547], [4.228, 0.074, 23.077], [5.977, 2.738, 24.177], [7.727, 0.075, 23.078], [5.977, 4.209, 22.785], [9.479, 6.737, 22.592], [9.476, 2.738, 24.184], [6.832, 6.169, 18.688], [4.111, 9.757, 19.225], [5.837, 3.491, 19.073], [0.655, 9.478, 19.007], [5.978, 6.736, 22.592], [9.478, 4.209, 22.793], [4.009, 4.432, 19.082], [2.208, 5.594, 18.907], [4.269, 5.878, 20.707], [7.767, 9.445, 19.335], [7.728, 5.323, 23.074], [7.723, 3.886, 24.605], [0.681, 5.578, 21.051], [0.728, 5.325, 23.08], [7.717, 4.373, 18.969], [0.461, 2.813, 19.966], [4.246, 0.341, 20.923], [0.781, 4.17, 18.098], [2.293, 1.85, 20.346], [0.733, 0.372, 20.95], [8.083, 3.843, 17.161], [2.474, 1.489, 22.595], [2.476, 9.462, 22.793], [9.498, 1.557, 20.528], [4.45, 5.236, 17.4], [0.578, 2.706, 16.819], [0.725, 0.076, 23.08], [5.979, 1.486, 22.594], [6.227, 6.851, 20.449], [2.473, 6.74, 22.596], [7.883, 2.753, 20.287], [4.227, 5.324, 23.076], [2.612, 3.074, 18.603], [4.229, 6.69, 24.55], [7.874, 8.015, 20.799], [9.476, 9.46, 22.788], [4.228, 3.883, 24.603], [4.062, 2.883, 20.717], [5.978, 9.458, 22.788], [5.877, 1.935, 20.469], [7.674, 0.289, 20.908], [7.764, 5.473, 20.972], [0.726, 1.443, 24.555], [9.623, 5.303, 18.926], [9.516, 6.759, 20.415], [2.477, 2.737, 24.18], [9.461, 0.288, 18.937], [7.726, 9.134, 24.605], [0.724, 9.135, 24.606], [2.833, 8.272, 19.268], [0.726, 5.457, 16.54], [2.241, 6.77, 20.51], [2.476, 7.988, 24.181], [4.228, 9.132, 24.604], [0.727, 3.886, 24.607], [5.984, 1.373, 16.197], [7.727, 1.443, 24.554], [5.751, 8.617, 19.59], [4.226, 1.441, 24.549], [2.477, 4.21, 22.791], [9.476, 1.489, 22.598], [5.977, 7.986, 24.177], [9.476, 7.987, 24.178], [9.343, 8.209, 18.786], [9.795, 9.829, 12.392], [5.006, 5.149, 12.661], [1.099, 4.03, 14.264], [4.467, 9.864, 17.188], [5.732, 3.854, 15.786], [0.646, 8.048, 20.51], [6.498, 9.879, 12.578], [8.685, 1.61, 12.12], [9.416, 7.346, 13.31], [8.846, 1.432, 16.406], [2.815, 6.904, 16.553], [3.444, 4.412, 14.519], [2.221, 0.886, 16.209], [4.775, 1.237, 12.614], [8.932, 6.663, 16.518]]}, "structure_after_r2SCAN": {"cell_angstrom": [10.5, 10.5, 30.0], "elements": "Si Si Si Si O Si O O O O O O O O Si O Si O O O O Si Si O Si O Si Si O Si O Si O O Si O O Si Si O Si O O O Si O Si O O O O O O O O Si O O O Si O O O O O O Si O O O Si O O O O Hf Hf Hf O O Hf O Hf O Hf O O Hf O O Hf Hf O O Hf Hf O O Hf Hf O O O O Hf O O Hf O Hf O O Hf O O O O O O O Hf O O O O Hf Hf O O O O O Hf Hf O O O O O O O O Hf Hf O O Ba Ba O Ba O Ba O O Ba Ba O Ba O Ba", "tags": "1011010101001010100110011001000000101001000111001101111100101101010111101222222221111221111221211111112211122121212122121112112122111222121222221111111111111111", "positions_angstrom": [[5.935, -0.926, 17.065], [0.029, 0.477, 6.384], [4.13, 1.37, 11.218], [1.373, 0.946, 10.0], [0.359, 4.674, 5.744], [9.017, 1.643, 10.507], [9.82, 3.483, 7.766], [8.025, 5.063, 14.225], [0.684, 6.24, 7.954], [7.89, 0.106, 14.055], [0.181, 1.954, 5.732], [3.672, 9.9, 8.036], [9.563, 7.639, 10.672], [10.15, 7.222, 5.755], [4.017, 4.045, 9.526], [7.643, 7.976, 5.833], [9.34, 6.034, 10.445], [6.54, 6.491, 7.631], [8.519, 3.264, 5.464], [4.901, 0.348, 10.119], [1.241, 8.122, 12.175], [5.299, 6.483, 8.643], [2.772, 0.63, 7.434], [7.399, 8.842, 17.208], [9.17, 0.496, 13.171], [7.267, 3.893, 7.686], [9.726, 9.904, 8.904], [1.442, 5.756, 9.368], [4.418, 3.445, 8.135], [9.18, 8.419, 6.26], [9.658, 9.838, 5.584], [4.358, 3.107, 6.564], [4.987, 6.878, 5.552], [2.139, 1.494, 8.662], [8.14, 6.218, 13.121], [1.559, 10.446, 6.592], [3.687, 7.221, 12.388], [0.732, 6.16, 6.324], [6.57, 6.749, 6.043], [5.195, 8.049, 9.255], [3.713, 6.039, 6.215], [9.44, 8.628, 7.879], [3.912, 6.239, 7.819], [4.283, 2.979, 10.715], [4.297, 9.439, 9.481], [2.26, 6.955, 10.029], [8.556, 4.02, 8.641], [9.779, 0.637, 7.828], [1.245, 8.243, 17.012], [6.833, 7.128, 13.05], [2.232, 6.563, 5.822], [0.127, 1.888, 10.39], [5.111, 5.31, 9.784], [-0.083, 1.009, 14.042], [8.327, 2.969, 9.854], [10.133, 8.179, 12.14], [7.074, 5.351, 5.393], [8.817, 5.601, 8.964], [5.774, -0.283, 18.611], [9.993, 3.36, 6.155], [0.304, 5.324, 10.459], [2.486, 1.112, 11.165], [3.708, 4.437, 5.867], [0.697, 9.961, 9.651], [3.584, 1.677, 6.476], [8.373, 5.498, 11.615], [7.146, 3.866, 6.061], [2.469, 4.491, 9.407], [3.228, 9.128, 10.648], [8.638, 0.136, 9.896], [2.626, 7.804, 11.379], [5.812, 2.971, 5.831], [2.617, -0.744, 18.829], [0.958, 5.569, 24.399], [7.962, 5.568, 24.392], [4.461, -1.05, 22.922], [6.211, 1.614, 24.022], [7.961, -1.048, 22.923], [6.211, 3.085, 22.63], [9.713, 5.613, 22.437], [9.71, 1.614, 24.029], [7.074, 5.098, 18.518], [4.34, 8.575, 19.14], [6.099, 2.431, 19.116], [0.92, 8.337, 18.89], [6.212, 5.612, 22.436], [9.712, 3.085, 22.638], [4.26, 3.244, 18.908], [2.519, 4.462, 18.729], [4.522, 4.752, 20.54], [8.039, 8.31, 19.183], [7.962, 4.199, 22.919], [7.957, 2.762, 24.45], [0.917, 4.415, 20.874], [0.961, 4.201, 22.925], [7.91, 3.266, 18.714], [0.726, 1.677, 19.848], [4.5, -0.807, 20.811], [1.061, 3.098, 17.998], [2.542, 0.71, 20.229], [0.985, -0.779, 20.806], [8.121, 2.741, 16.877], [2.708, 0.365, 22.44], [2.71, 8.338, 22.638], [9.755, 0.436, 20.374], [4.742, 3.803, 17.149], [0.834, 1.653, 16.714], [0.959, -1.048, 22.925], [6.213, 0.362, 22.439], [6.468, 5.726, 20.293], [2.707, 5.616, 22.441], [8.196, 1.598, 19.963], [4.461, 4.2, 22.921], [2.856, 1.889, 18.448], [4.463, 5.566, 24.395], [8.127, 6.892, 20.66], [9.71, 8.336, 22.633], [4.462, 2.759, 24.448], [4.282, 1.736, 20.594], [6.212, 8.334, 22.632], [6.113, 0.797, 20.324], [7.867, -0.822, 20.723], [7.991, 4.338, 20.802], [0.96, 0.319, 24.4], [9.847, 4.133, 18.734], [9.739, 5.602, 20.259], [2.711, 1.614, 24.025], [9.724, -0.865, 18.817], [7.959, 8.01, 24.45], [0.958, 8.012, 24.45], [3.024, 7.142, 19.176], [1.026, 4.373, 16.421], [2.482, 5.605, 20.36], [2.71, 6.864, 24.026], [4.462, 8.009, 24.449], [0.961, 2.762, 24.452], [5.596, 0.148, 15.943], [7.961, 0.319, 24.399], [6.025, 7.519, 19.461], [4.46, 0.317, 24.394], [2.711, 3.086, 22.636], [9.71, 0.365, 22.443], [6.211, 6.862, 24.022], [9.71, 6.863, 24.023], [9.577, 7.065, 18.63], [9.65, 9.683, 12.307], [5.08, 5.2, 12.594], [1.36, 3.074, 14.188], [4.675, 8.496, 17.097], [5.964, 2.76, 15.189], [0.862, 6.867, 20.361], [5.808, 9.435, 13.355], [8.643, 1.621, 12.061], [9.53, 7.154, 13.281], [9.134, 0.413, 16.336], [3.271, 5.742, 16.348], [3.692, 4.166, 14.363], [2.608, -0.12, 16.332], [4.69, 1.198, 12.681], [9.274, 5.642, 16.409]]}, "run_times": ["melt and quench of 2 cells with the learned potential PET-MAD, 64 runs (160 atoms): 2,282 to 7,462 s each on 4 vCPUs (AMD EPYC, Intel Xeon).", "r²SCAN relaxation, 126 runs (160 atoms): 100 to 864 s each on 16 vCPUs (AMD EPYC, Intel Xeon).", "HSE06 single point, 4 runs (160 atoms): 441 to 710 s each on 16 vCPUs (AMD EPYC, Intel Xeon)."]}